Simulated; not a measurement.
{"formula": "SrZnO2", "space_group": "Pnma", "property": "surface energy and band edges", "of": {"face": "(1 0 2)", "termination": "SrO, with Sr at 0.13 Å beneath it as cut"}, "method": {"name": "r²SCAN on a slab, with HSE06 for the band edges that are marked so", "program": "dft", "known_error": "In our tests on ten faces, ionisation energies were on average 0.4 eV off in HSE06 and 0.8 in r²SCAN, and up to 1.1 and 1.7 too low (MgO), and seven faces' affinities 0.3 and 0.4 eV off on average, and up to 0.9 and 1.2; the surface energy is untested."}, "notes": ["The band edges are the crystal's own, and leave out the face's states in the gap.", "The cut breaks 14.8 Sr–O (2.57 to 2.58 Å) and 3.7 Zn–O (1.94 Å) bonds per nm², for the two new faces together.", "The slab is bare and stoichiometric. A learned potential (PET-OMat) chose its cut and starting positions, from which r²SCAN relaxed it, with its middle held. A reconstruction may have been missed.", "The remaining notes are on the crystal's structure and ground state.", "The gap in r²SCAN is typically 20 to 30% too narrow, by our tests."], "caution": "The crystal's structure or ground state is in some doubt; see the notes after the results.", "structure": {"cell": {"a": 5.818, "b": 3.337, "c": 11.331}, "sites": [["Sr", "4c", 0.1924, 0.25, 0.1311], ["Zn", "4c", 0.2935, 0.25, 0.8689], ["O", "4c", 0.049, 0.25, 0.7418], ["O", "4c", 0.2619, 0.25, 0.4585]], "relaxed_in": "r²SCAN", "starting_structure": "a measured one from the Crystallography Open Database", "slab": {"atoms": 80, "thickness_A": 20.3, "surface_cell": {"a": 3.34, "b": 16.24, "gamma": 90.0}}}, "values": {"surface_energy_J_per_m2": 1.17, "ionisation_energy_eV": 4.0, "electron_affinity_eV": 1.23, "ionisation_energy_hse06_eV": 4.69, "electron_affinity_hse06_eV": 0.84, "gap_at_face_eV": 2.37, "filled_surface_states_above_valence_top_eV": 0.19, "empty_surface_states_below_conduction_bottom_eV": 0.21, "tensile_surface_stress_averaged_over_directions_N_per_m": -0.6, "outer_atoms_move_out_from_slab_middle_A": {"Sr": -0.24, "O": -0.12}}, "ground_state": {"method": "r²SCAN", "program": "dft", "energy_above_hull_meV_per_atom": 0, "magnetic_order": "none"}, "notes_on_the_results": {"notes": ["Another cut of this face gives 1.2 J/m².", "The remaining notes are on the crystal's structure and ground state.", "Learned potentials relaxed some other structures of this formula and put them higher, and DFT didn't calculate them, so one may still be lower."]}, "run_times": {"this_property": ["The learned potential PET-OMat, screening and relaxations of candidate slabs, 3 runs (at most 128 atoms): from 36 s (1 face) to 6.1 min (13 faces) on 16 vCPUs, summing to 8.2 min.", "r²SCAN relaxation in a fixed cell, 8 runs (cell with vacuum): from 10 s (16 atoms, 15 k-points, 5 steps) to 2.8 min (48 atoms, 10 k-points, 7 steps) on 16 vCPUs, summing to 12 min.", "r²SCAN single point, 9 runs: from 5 s (16 atoms, 72 k-points) to 33 s (48 atoms, 4 k-points, cell with vacuum) on 4 vCPUs (AMD EPYC), summing to 2.3 min.", "r²SCAN single point, 6 runs (cell with vacuum): from 9 s (32 atoms, 24 k-points) to 2.0 min (80 atoms, 12 k-points) on 16 vCPUs, summing to 4.7 min.", "r²SCAN single point with band energies, 4 runs (cell with vacuum): from 55 s (32 atoms, 24 k-points, bands at 37 k-points) to 2.8 min (80 atoms, 12 k-points, bands at 23 k-points) on 16 vCPUs, summing to 7.5 min.", "r²SCAN single point with band energies, 2 runs (16 atoms, bands at 1 k-point): 5 s (30 k-points) and 8 s (40 k-points) on 4 vCPUs (AMD EPYC).", "HSE06 single point, 5 runs: from 30 s (16 atoms, 12 k-points, cell with vacuum) to 5.5 min (48 atoms, 4 k-points, cell with vacuum) on 16 vCPUs (AMD EPYC), summing to 12 min.", "Together these used 12 vCPU-hours.", "These runs were for 4 cuts of its faces together."]}}